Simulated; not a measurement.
{"title": "Surface group's replacement, on hydroxylated wurtzite ZnO(0001), with 5.6 bridging OH per nm²: aniline replaces a surface OH with NHPh, releasing H₂O", "sort": "surface group's replacement", "process": "Steps of this sort occur in a surface's treatment before or during atomic layer deposition. These molecules and this surface are one of many combinations that were calculated for comparison, and need not be a working process.", "equation": "OH* + aniline → NHPh* + H₂O", "notation": "A star marks what is bound to the surface.", "surface": "hydroxylated wurtzite ZnO(0001), with 5.6 bridging OH per nm²", "molecules": ["aniline", "H₂O, water"], "series": [{"series": "on several surfaces: aniline replaces a surface OH with NHPh, releasing H₂O", "what_changes": "the surface", "here": "hydroxylated wurtzite ZnO(0001), with 5.6 bridging OH per nm²"}, {"series": "on hydroxylated wurtzite ZnO(0001), with 5.6 bridging OH per nm²: HY replaces a surface OH with Y, releasing H₂O", "what_changes": "the molecule HY", "here": "aniline"}], "method": {"slab": "The slab was cut from the bulk crystal, with 4 bilayers, of which the lowest 2 are held. It has one OH for every two top Zn, at places that were sought with the learned potential PET-MAD and ranked in r²SCAN+rVV10. Its back has H on half of the O, which fills its bands. The cell has r²SCAN+rVV10's own lattice constants. The slab is undoped, so the field of the crystal's spontaneous polarisation isn't screened by carriers. For this record DFT relaxed all but the 54 held atoms of the slab's 114 (Zn₄₈H₁₂O₅₄), in a periodic cell of 11.17 by 11.17 Å at 120° (1.08 nm²) that is 27.5 Å high.", "dft": "Plane-wave PAW DFT in our DFT code, with a cutoff of 540 eV (around which the plane waves fade out), the Γ point alone, Gaussian smearing of 0.01 eV and a dipole correction. Each gas is one molecule in a box, at the same cutoff. Structures were converged on r²SCAN+rVV10's own forces, to 0.03 eV/Å unless a doubt says otherwise, by our optimiser, in which a learned potential only chooses the next point. Each energy is then a single point with a search for lower electronic states, magnetic ones included. The values in HSE06-D3(BJ), rev-vdW-DF2 and RPBE are such single points on r²SCAN+rVV10's structures, and not those methods' own minima or saddles. RPBE has no dispersion term, so can put a state that dispersion binds, as it does a large adsorbed molecule, far too high.", "search": "Paths were searched with the potential PET-MAD (PET-MAD-S 1.6, learned from r²SCAN without spin), with D3(BJ) added. From 6 choices of reacting atoms it relaxed 224 poses with the bonds half made, tried to climb from 32 of them to saddles, and drove the bonds from 20 other starts, and found 20 paths, repeats included. The choices were of these sorts: in place of an OH bonded to three Zn, with the molecule's hydrogen going straight to the OH; in place of an OH bonded to three Zn, with the molecule's proton passed on by an OH bonded to three Zn. A second learned potential made 167 further searches for saddles and relaxed 200 poses of the adsorbed gas. 7 of the lowest paths were then tried in DFT. The record gives one that runs downhill from the gas if there is one, and otherwise the lowest, preferring those without side reactions. Each saddle has a negative curvature in DFT, and was followed down on both sides. A lower path, or another reaction altogether, may exist. Any barrier between the gas and the path's start wasn't searched for in DFT.", "zero_point_terms": "They are harmonic, from the vibrations of 19 atoms at and around the reacting bonds, with all the others held. Each is for r²SCAN+rVV10's own states, and needn't suit a method whose value is between others. None is given for a value whose free molecule isn't wholly among those atoms.", "warnings": "The optimiser's points go through the program's interface for dynamics, which can warn of a trajectory's energy whenever the search jumps to an unrelated structure. A real change of electronic state at a given structure shows against its single point, and is then listed as a doubt."}, "known_errors": ["This sort of step hasn't been checked against measurements. Where 17 of our saddles' energies from the gas were set against experiments, mostly for small molecules on silicon and metals, r²SCAN+rVV10 was off by 0.38 eV on average (70% of their mean size), and too low in 16. On the same structures the error was 0.30 eV (55%) in rev-vdW-DF2, 0.28 eV (51%) in RPBE.", "In 97 random steps of this kind, searched with one potential, a second search with twice the tries found a path more than 0.1 eV lower, or one with no barrier, in 16, where barriers averaged 0.9 eV. Three slower ones hadn't ended, and neither search can find a mechanism that wasn't among its routes.", "On our structures, mostly of non-metals, VASP's single points repeated 133 of r²SCAN+rVV10's barriers to 0.008 eV on average (1% of their mean size), and 159 reaction energies to 0.012 eV (1%). A finer k-mesh moved such values by under 0.01 eV on average (under 1%), and by 0.17 eV at most.", "Energies are electronic ones, extrapolated to no smearing, with no zero-point, thermal or entropy terms and no spin–orbit coupling. They hold for this slab and coverage, and the slab's size wasn't varied for this case."], "doubts": ["Some of these results are doubtful; see the notes after them."], "reacting_bonds": {"site_and_mechanism": "in place of an OH bonded to three Zn, with the molecule's hydrogen going straight to the OH", "bonds_to_form": ["H122–O106", "Zn94–N115"], "bonds_to_break": ["N115–H122"], "bonds_free_to_break_or_stay": ["Zn92–O106", "Zn94–O106", "Zn102–O106"]}, "outcome": "One saddle was found on the path. The path's largest rise is from the adsorbed complex to the products apart.", "values": [{"quantity": "barrier"}, {"quantity": "saddle's energy from the gas"}, {"quantity": "reverse barrier"}, {"quantity": "largest rise"}, {"quantity": "adsorption energy", "definition": "The energy of the adsorbed complex less that of the reactants apart. It's negative where the gas binds. Places near the reacting sites were searched, and DFT also began from the lowest pose of a separate search over the whole face.", "eV": {"r²SCAN+rVV10": -1.69, "HSE06-D3(BJ)": -1.7, "rev-vdW-DF2": -1.34, "RPBE": 0.19}, "agreement": "The slab's 3 methods with dispersion agree on the sign, and span 0.36 eV, or 21% of r²SCAN+rVV10's value. RPBE, without dispersion, has the opposite sign to r²SCAN+rVV10."}, {"quantity": "reaction energy"}, {"quantity": "reaction energy to the lowest product found"}, {"quantity": "reaction energy before anything leaves"}, {"quantity": "desorption energy of what leaves"}], "states": {"about": "All of these are r²SCAN+rVV10's, unless a key names another method. An atom's number is its place in the cell, and a bonded neighbour is any atom within about 1.3 times the sum of the covalent radii, which at a saddle can be a mere contact. Energies count from the surface before the step, with any arriving gas far away. An imaginary wavenumber is from DFT's curvature along a direction that the optimiser's model gave, so its size is a lower limit. Stiff vibrations are the harmonic ones above 1300 cm⁻¹, of the atoms around the reacting bonds alone. A slab's gap and edges are those of the whole thin slab at its k-points, surface states and underside included, so they aren't the material's own. Where a molecule has no bound empty level, its LUMO is a state of its box. The dipole is the whole cell's, and is positive where its positive end is on top.", "in_order": [{"state": "the surface before the step", "is": "a minimum", "lengths_Å": {"Zn92–O106": 2.2, "Zn94–O106": 2.21, "Zn102–O106": 2.09}, "stiff_vibrations_per_cm": [3830, 3831, 3832], "bonded_neighbours_Å": {"Zn92": "O85 1.98, O83 2.05, O80 2.06, O106 2.20, O103 2.20", "Zn94": "O90 1.98, O80 2.05, O82 2.05, O105 2.20, O106 2.21", "Zn102": "O85 1.94, O90 1.94, O84 1.95, O106 2.09", "O106": "H112 0.96, Zn102 2.09, Zn92 2.20, Zn94 2.21"}, "bader_charges_e": {"Zn92": 1.34, "Zn94": 1.34, "Zn102": 1.29, "O106": -1.25}, "gap_eV": {"r²SCAN+rVV10": 1.57, "HSE06-D3(BJ)": 2.86}, "band_edges_from_the_vacuum_eV": {"r²SCAN+rVV10": {"highest_filled": -4.23, "lowest_empty": -2.67}, "HSE06-D3(BJ)": {"highest_filled": -4.99, "lowest_empty": -2.13}}, "dipole_e_Å": 0.35}, {"state": "the arriving gas", "is": "a molecule of C₆H₇N", "lengths_Å": {"N115–H122": 1.01}, "stiff_vibrations_per_cm": [1363, 1373, 1653, 3561, 3661], "bonded_neighbours_Å": {"N115": "H123 1.01, H122 1.01, C116 1.39", "H122": "N115 1.01"}, "bader_charges_e": {"N115": -1.15, "H122": 0.39}, "homo_lumo_gap_eV": {"r²SCAN+rVV10": 4.29, "HSE06-D3(BJ)": 5.05}}, {"state": "the adsorbed complex", "is": "a minimum off the path, the lowest that was found with the gas whole, which may lie at another site", "energy_eV": -1.69, "lengths_Å": {"N115–H122": 1.03, "N115–Zn95": 2.17, "C116–Zn95": 2.83}, "stiff_vibrations_per_cm": [1352, 1405, 1669, 3177, 3271, 3807, 3825, 3828], "bonded_neighbours_Å": {"Zn95": "O83 1.91, O81 1.91, O88 1.97, N115 2.17", "N115": "H122 1.03, H123 1.03, C116 1.39, Zn95 2.17", "C116": "N115 1.39, C117 1.40, C121 1.40", "H122": "N115 1.03"}, "bader_charges_e": {"Zn95": 1.27, "N115": -1.26, "C116": 0.41, "H122": 0.48, "sum over the atoms from the gas": 0.06}, "gap_eV": {"r²SCAN+rVV10": 1.63, "HSE06-D3(BJ)": 2.93}, "dipole_e_Å": 0.17}, {"state": "the path's start", "is": "a minimum", "energy_eV": -1.35, "lengths_Å": {"H122–O106": 1.59, "Zn94–N115": 2.06, "N115–H122": 1.08, "Zn92–O106": 3.45, "Zn94–O106": 3.49, "Zn102–O106": 1.91}, "stiff_vibrations_per_cm": [1345, 1406, 1712, 2435, 3289, 3710, 3719, 3807], "bonded_neighbours_Å": {"Zn92": "O85 1.95, O83 1.99, O80 2.01, O103 2.08", "Zn94": "O90 1.96, O80 1.98, O82 1.99, N115 2.06", "Zn102": "O106 1.91, O84 1.96, O85 1.99, O90 2.01", "O106": "H112 0.97, Zn102 1.91", "N115": "H123 1.03, H122 1.08, C116 1.40, Zn94 2.06", "H122": "N115 1.08"}, "bader_charges_e": {"Zn92": 1.31, "Zn94": 1.27, "Zn102": 1.29, "O106": -1.25, "N115": -1.28, "H122": 0.53, "sum over the atoms from the gas": 0.07}, "gap_eV": {"r²SCAN+rVV10": 1.64, "HSE06-D3(BJ)": 2.9}, "dipole_e_Å": -0.28, "other_bonds_since_the_reactants": "Zn94–O105 and Zn95–O103 parted"}, {"state": "the saddle", "is": "a saddle", "energy_eV": -1.25, "lengths_Å": {"H122–O106": 1.18, "Zn94–N115": 2.01, "N115–H122": 1.34, "Zn92–O106": 3.36, "Zn94–O106": 3.36, "Zn102–O106": 1.98}, "angles_deg": {"N115–H122–O106": 173, "Zn92–O106–H122": 78, "Zn94–O106–H122": 40, "Zn102–O106–H122": 108, "H122–N115–Zn94": 98, "O106–Zn94–N115": 48}, "imaginary_wavenumber_per_cm": 519, "stiff_vibrations_per_cm": [1376, 1427, 1726, 3381, 3551, 3727, 3806], "bonded_neighbours_Å": {"Zn92": "O85 1.95, O83 1.98, O80 2.00, O103 2.11", "Zn94": "O90 1.98, O80 2.00, O82 2.00, N115 2.01", "Zn102": "O84 1.95, O106 1.98, O90 1.98, O85 1.98", "O106": "H112 0.98, H122 1.18, Zn102 1.98", "N115": "H123 1.02, H122 1.34, C116 1.39, Zn94 2.01", "H122": "O106 1.18, N115 1.34"}, "bader_charges_e": {"Zn92": 1.31, "Zn94": 1.27, "Zn102": 1.3, "O106": -1.25, "N115": -1.28, "H122": 0.58}, "gap_eV": {"r²SCAN+rVV10": 1.42, "HSE06-D3(BJ)": 2.34}, "dipole_e_Å": -0.36, "other_bonds_since_the_reactants": "Zn94–O105 and Zn95–O103 parted"}, {"state": "the path's end", "is": "a minimum", "energy_eV": -1.27, "lengths_Å": {"H122–O106": 1.05, "Zn94–N115": 1.99, "N115–H122": 1.6, "Zn92–O106": 3.35, "Zn94–O106": 3.38, "Zn102–O106": 2.02}, "stiff_vibrations_per_cm": [1335, 1382, 1710, 2250, 3372, 3420, 3737, 3807], "bonded_neighbours_Å": {"Zn92": "O85 1.96, O83 1.97, O80 1.99, O103 2.13", "Zn94": "O90 1.99, O80 2.01, O82 2.02, N115 1.99", "Zn102": "O84 1.94, O90 1.96, O85 1.97, O106 2.02", "O106": "H112 0.98, H122 1.05, Zn102 2.02", "N115": "H123 1.02, C116 1.38, Zn94 1.99", "H122": "O106 1.05"}, "bader_charges_e": {"Zn92": 1.3, "Zn94": 1.27, "Zn102": 1.3, "O106": -1.26, "N115": -1.27, "H122": 0.62}, "gap_eV": {"r²SCAN+rVV10": 1.15, "HSE06-D3(BJ)": 2.04}, "dipole_e_Å": -0.39, "other_bonds_since_the_reactants": "Zn94–O105 and Zn95–O103 parted"}, {"state": "the surface after the step", "is": "a minimum", "lengths_Å": {"Zn94–N115": 1.98}, "stiff_vibrations_per_cm": [1391, 1402, 3492, 3822, 3845], "bonded_neighbours_Å": {"Zn92": "O83 1.96, O85 1.97, O80 1.97, O103 2.20", "Zn94": "N115 1.98, O90 2.02, O82 2.04, O80 2.15", "Zn102": "O84 1.88, O90 1.89, O85 1.90", "N115": "H123 1.01, C116 1.35, Zn94 1.98"}, "bader_charges_e": {"Zn92": 1.3, "Zn94": 1.31, "Zn102": 1.24, "N115": -1.26}, "gap_eV": {"r²SCAN+rVV10": 0.87, "HSE06-D3(BJ)": 1.74}, "band_edges_from_the_vacuum_eV": {"r²SCAN+rVV10": {"highest_filled": -4.4, "lowest_empty": -3.52}, "HSE06-D3(BJ)": {"highest_filled": -4.77, "lowest_empty": -3.04}}, "dipole_e_Å": -0.2}, {"state": "the leaving gas", "is": "a molecule of H₂O", "lengths_Å": {"H122–O106": 0.96}, "stiff_vibrations_per_cm": [1641, 3811, 3913], "bonded_neighbours_Å": {"O106": "H112 0.96, H122 0.96", "H122": "O106 0.96"}, "bader_charges_e": {"O106": -1.14, "H122": 0.57}, "homo_lumo_gap_eV": {"r²SCAN+rVV10": 7.22, "HSE06-D3(BJ)": 7.97}}]}, "structures": {"about": "Positions in Å of the reacting groups and the atoms that hold them, with the vacuum along +z. The slab is periodic in its plane, so two bonded atoms may be printed a cell apart. The minima and saddles are r²SCAN+rVV10's.", "the path's start": "O80 1.77 6.54 14.95; O82 1.82 3.18 14.93; O83 1.78 9.75 14.95; O84 -3.87 6.44 14.88; O85 -1.08 7.90 14.61; O90 -0.98 4.76 14.77; Zn92 0.68 8.16 15.41; Zn94 0.86 4.85 15.44; Zn102 -2.00 6.35 15.47; O103 -0.51 9.11 16.84; O106 -1.60 6.43 17.34; H112 -1.41 7.35 17.54; N115 0.64 5.01 17.48; C116 1.72 5.51 18.21; C117 2.69 4.65 18.74; C118 3.77 5.16 19.45; C119 3.91 6.53 19.64; C120 2.95 7.39 19.10; C121 1.87 6.89 18.39; H122 -0.25 5.62 17.53; H123 0.38 4.04 17.69; H124 2.58 3.58 18.61; H125 4.50 4.48 19.88; H126 4.75 6.93 20.20; H127 3.03 8.46 19.25; H128 1.10 7.55 18.01", "the saddle": "O80 1.78 6.54 14.93; O82 1.81 3.18 14.93; O83 1.78 9.75 14.95; O84 -3.86 6.44 14.90; O85 -1.08 7.90 14.61; O90 -0.97 4.76 14.77; Zn92 0.69 8.16 15.39; Zn94 0.86 4.85 15.50; Zn102 -1.99 6.33 15.40; O103 -0.54 9.07 16.84; O106 -1.47 6.45 17.30; H112 -1.24 7.39 17.45; N115 0.64 5.10 17.48; C116 1.73 5.58 18.19; C117 2.64 4.72 18.83; C118 3.72 5.23 19.54; C119 3.94 6.60 19.64; C120 3.04 7.46 19.00; C121 1.97 6.97 18.28; H122 -0.48 5.85 17.46; H123 0.40 4.14 17.74; H124 2.47 3.65 18.78; H125 4.40 4.54 20.04; H126 4.77 6.99 20.21; H127 3.17 8.54 19.10; H128 1.24 7.65 17.85", "the path's end": "O80 1.78 6.54 14.93; O82 1.81 3.18 14.93; O83 1.78 9.75 14.96; O84 -3.86 6.44 14.89; O85 -1.08 7.90 14.60; O90 -0.96 4.76 14.77; Zn92 0.70 8.15 15.38; Zn94 0.87 4.85 15.54; Zn102 -1.99 6.32 15.35; O103 -0.56 9.03 16.85; O106 -1.50 6.51 17.30; H112 -1.21 7.45 17.39; N115 0.72 5.10 17.50; C116 1.81 5.61 18.19; C117 2.71 4.79 18.90; C118 3.77 5.33 19.61; C119 3.99 6.71 19.64; C120 3.10 7.53 18.95; C121 2.05 7.00 18.23; H122 -0.63 5.95 17.47; H123 0.52 4.14 17.79; H124 2.55 3.72 18.91; H125 4.44 4.67 20.16; H126 4.80 7.13 20.22; H127 3.21 8.61 19.00; H128 1.33 7.66 17.75"}, "notes_on_the_results": {"doubts": ["The old group bridged, but at the path's end N115 has no bond to Zn92 and Zn102. ", "In the adsorbed complex, from which the barrier counts, the gas is bonded to Zn95 and not to the reacting site. It binds there by 1.69 eV in r²SCAN+rVV10, so much of that value may be its release, and not the reaction's own barrier."]}, "run_times": ["search for the step's paths with the learned potential PET-MAD and D3(BJ) (128 atoms): 7,751 s on 16 vCPUs (AMD EPYC).", "first guesses at the step's saddles with the learned potential PET-MAD and D3(BJ) (128 atoms): 405 s on 16 vCPUs (Intel Xeon).", "searches for saddles and their ends with a learned potential, and not DFT, 3 runs (128 atoms): 14 to 482 s each on one shared H100.", "turning groups about their bonds, with no energies: 2 s on 4 vCPUs (AMD EPYC).", "relaxations with a learned potential, and not DFT, 2 runs (125 to 128 atoms): 46 to 49 s each on one shared H100.", "checks of the proposed structures with the learned potential PET-MAD and D3(BJ), 2 runs (128 atoms): 42 to 351 s each on 8 vCPUs (AMD EPYC, Intel Xeon).", "r²SCAN+rVV10 relaxation in our DFT code, with the learned potential PET-MAD choosing the steps, 12 runs (114 to 128 atoms): 33 to 321 s each on 16 vCPUs (AMD EPYC, AMD EPYC 9755, Intel Xeon).", "r²SCAN+rVV10 single point in our DFT code, with a search for lower electronic states, 15 runs (114 to 128 atoms): 41 to 259 s each on 16 vCPUs (AMD EPYC, AMD EPYC 9755, Intel Xeon, Intel Xeon 6975P-C).", "r²SCAN+rVV10 relaxation of a molecule in our DFT code, with the learned potential PET-MAD choosing the steps, 2 runs (3 to 14 atoms): 36 to 38 s each on 8 vCPUs (AMD EPYC, AMD EPYC 9755).", "r²SCAN+rVV10 single point of a molecule in our DFT code, with a search for lower electronic states, 2 runs (3 to 14 atoms): 28 to 66 s each on 8 vCPUs (AMD EPYC, AMD EPYC 9755).", "r²SCAN+rVV10 search for saddles and their ends in our DFT code, with the learned potential PET-MAD choosing the steps (128 atoms): 1,148 s on 16 vCPUs (Intel Xeon).", "search for the lowest product with the learned potential PET-MAD and D3(BJ) (128 atoms): 547 s on 16 vCPUs (AMD EPYC).", "rev-vdW-DF2 single point in our DFT code, with a search for lower electronic states, 2 runs (114 to 125 atoms): 48 to 71 s each on 16 vCPUs (AMD EPYC, Intel Xeon).", "RPBE single point in our DFT code, with a search for lower electronic states, 2 runs (114 to 125 atoms): 33 to 42 s each on 16 vCPUs (AMD EPYC, Intel Xeon).", "HSE06-D3(BJ) single point in our DFT code, with a search for lower electronic states (125 atoms): 235 s on 16 vCPUs (AMD EPYC).", "rev-vdW-DF2 single point of a molecule in our DFT code, with a search for lower electronic states, 2 runs (3 to 14 atoms): 19 to 34 s each on 8 vCPUs (AMD EPYC, AMD EPYC 9755).", "RPBE single point of a molecule in our DFT code, with a search for lower electronic states, 2 runs (3 to 14 atoms): 16 to 19 s each on 8 vCPUs (AMD EPYC, AMD EPYC 9755).", "HSE06-D3(BJ) single point of a molecule in our DFT code, with a search for lower electronic states, 2 runs (3 to 14 atoms): 26 to 44 s each on 8 vCPUs (AMD EPYC, AMD EPYC 9755).", "HSE06-D3(BJ) single point in our DFT code, with a search for lower electronic states (114 atoms): 16 s on one H200.", "rev-vdW-DF2 single points on 5 structures in our DFT code, with a search for lower electronic states (128 atoms): 721 s on 16 vCPUs (AMD EPYC 9755).", "RPBE single points on 5 structures in our DFT code, with a search for lower electronic states (128 atoms): 324 s on 16 vCPUs (AMD EPYC 9755).", "HSE06-D3(BJ) single points on 5 structures in our DFT code, with a search for lower electronic states (128 atoms): 2,140 s on 16 vCPUs (AMD EPYC 9755).", "r²SCAN+rVV10 force constants by finite differences in our DFT code, 6 runs (114 to 128 atoms): 1,175 to 1,671 s each on 16 vCPUs (AMD EPYC 9755, Intel Xeon, Intel Xeon 6975P-C).", "r²SCAN+rVV10 force constants by finite differences in our DFT code, 2 runs (3 to 14 atoms): 103 to 127 s each on 8 vCPUs (AMD EPYC, AMD EPYC 9755).", "search for paths from the adsorbed complex with the learned potential PET-MAD and D3(BJ) (128 atoms): 4,057 s on 8 vCPUs (AMD EPYC 9755).", "r²SCAN+rVV10 search for a saddle in our DFT code, with the learned potential PET-MAD choosing the steps, 2 runs (128 atoms): 246 to 280 s each on 16 vCPUs (AMD EPYC 9755)."]}